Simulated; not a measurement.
{"formula": "Hf3Fe2Ru", "space_group": "P4/mmm", "property": "plasma frequency and Fermi velocity", "method": {"name": "r²SCAN", "program": "The DFT code and BoltzTraP2 26.3.1", "known_error": "In our tests on 28 metals, its plasma frequencies missed the measured ones by 13% in the median and were mostly too high, most of all in the magnets Fe and FeSn, at 1.7 and 2.6 times the measured."}, "notes": ["BoltzTraP2 interpolated the bands from 484 irreducible k-points. The sums over the Fermi surface are at 300 K, without spin–orbit coupling. The plasma frequency is Drude's, unscreened. All electrons are taken to have one mean free path λ, which isn't calculated. Correlations that make electrons heavier are left out.", "These are the figures of the magnetic order that is given, and can change much with that order.", "The remaining notes are on the crystal's structure and ground state.", "r²SCAN puts the magnetic metals Cr, Fe and Co too low in energy beside many of their compounds, so one that has been made can seem unstable, most of all where that element is among its competing phases.", "r²SCAN can give a metal moments that are too large, or that the real one lacks, and can choose the wrong order."], "structure": {"cell": {"a": 3.183, "c": 9.449}, "sites": [["Hf", "1a", 0, 0, 0], ["Hf", "2g", 0, 0, 0.3271], ["Fe", "2h", 0.5, 0.5, 0.1645], ["Ru", "1d", 0.5, 0.5, 0.5]], "relaxed_in": "r²SCAN", "starting_structure": "a calculated one from the Alexandria database"}, "values": {"plasma_frequency_eV": 3.4, "rms_fermi_velocity_1e5_m_per_s": 5.52, "resistivity_times_mean_free_path_1e-16_ohm_m2": 24.2, "lowest_plasma_frequency_eV": 3.02, "highest_plasma_frequency_eV": 3.58, "resistivity_times_mean_free_path_along_best_axis_1e-16_ohm_m2": 22.0, "resistivity_times_mean_free_path_along_worst_axis_1e-16_ohm_m2": 30.2}, "ground_state": {"method": "r²SCAN", "program": "dft", "energy_above_hull_meV_per_atom": 42, "magnetic_order": "antiferromagnetic"}, "notes_on_the_results": {"notes": ["The plasma frequency is 3.58 eV in the ab plane and 3.02 along c, with a root mean square of 3.40. On their own k-mesh, these sums have 0.23 states per eV and atom at the Fermi level.", "The resistivity times λ is 22.0 × 10⁻¹⁶ Ω m² in the ab plane and 30.2 along c, with a harmonic mean of 24.2."]}, "run_times": {"this_property": ["r²SCAN single point with band energies (6 atoms, 968 k-points, bands at 84 k-points, spin-polarised): 55 s on 4 vCPUs (AMD EPYC).", "r²SCAN single point with band energies, 4 runs (6 atoms, 968 k-points, spin-polarised): from 19 s (bands at 320 k-points) to 38 s (bands at 484 k-points) on 16 vCPUs (AMD EPYC), summing to 1.8 min.", "BoltzTraP2, band interpolation and Boltzmann transport, 3 runs (6 atoms): from 7 s (10 bands, 84 irreducible k-points) to 11 s (12 bands, 484 irreducible k-points) on 4 vCPUs (AMD EPYC), summing to 26 s.", "Together these used 35 vCPU-minutes."]}}